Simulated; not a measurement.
{"formula": "Y5Si2B8", "space_group": "P4/mbm", "property": "Bader charges", "method": {"name": "r²SCAN, with Bader's analysis of the density", "program": "our DFT code", "known_error": "In our tests on over 100 crystals, our DFT code's and VASP's mean charges of an element differed by 0.01 e in the median, and by about 0.3 e at most, in perchlorates, where our DFT code's match a calculation with all the electrons."}, "notes": ["Sites are numbered by element in the order of the structure's list, and are given only where an element's atoms differ by 0.05 e or more.", "A Bader charge is not an oxidation state: in a salt it's usually smaller, and in an alloy it also counts how the atoms share the space.", "Our own script averages the atoms' charges, and gives any maximum of the density on a bond between two like atoms of a non-metal or metalloid to those atoms.", "Electrons between the atoms, as in an electride, count as an atom's unless the density has a maximum there."], "values": {"mean_charges_e": {"Y": 1.67, "Si": -1.67, "B": -0.62}, "charges_of_unlike_sites_e": {"Y1": 1.59, "Y2": 1.69, "B1": -0.88, "B2": -0.52, "B3": -0.55}, "mean_basin_volumes_Å3": {"Y": 14.7, "Si": 28.1, "B": 10.4}}, "structure": {"cell": {"a": 7.238, "c": 8.119}, "sites": [["Y", "2a", 0, 0, 0], ["Y", "8k", 0.181, 0.681, 0.2763], ["Si", "4g", 0.3853, 0.8853, 0], ["B", "4e", 0, 0, 0.3391], ["B", "4h", 0.4091, 0.9091, 0.5], ["B", "8j", 0.0392, 0.1718, 0.5]], "relaxed_in": "r²SCAN", "starting_structure": "a calculated one from the Materials Project"}, "ground_state": {"method": "r²SCAN", "program": "our DFT code", "energy_above_hull_meV_per_atom": 0, "magnetic_order": "none"}, "run_times": {"this_property": ["Our DFT code, r²SCAN single point with Bader charges (30 atoms, 200 k-points): 16 s on 16 vCPUs (AMD EPYC)."]}}